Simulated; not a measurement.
{"formula": "Hg2SiSe4", "space_group": "I-4", "property": "Bader charges", "method": {"name": "r²SCAN+rVV10, with Bader's analysis of the density", "program": "our DFT code", "known_error": "In our tests on over 100 crystals, our DFT code's and VASP's mean charges of an element differed by 0.01 e in the median, and by about 0.3 e at most, in perchlorates, where our DFT code's match a calculation with all the electrons."}, "notes": ["A Bader charge is not an oxidation state: in a salt it's usually smaller, and in an alloy it also counts how the atoms share the space.", "Our own script averages the atoms' charges, and gives any maximum of the density on a bond between two like atoms of a non-metal or metalloid to those atoms.", "The values leave out spin–orbit coupling.", "The remaining notes are on the crystal's structure and ground state.", "Without spin–orbit coupling, a narrow gap in r²SCAN+rVV10 of a compound of Sb, Te, Hg or Tl can be too wide as well as too narrow."], "structure": {"cell": {"a": 5.682, "c": 11.196}, "sites": [["Hg", "2a", 0, 0, 0], ["Hg", "2c", 0, 0.5, 0.25], ["Si", "2b", 0, 0, 0.5], ["Se", "8g", 0.1845, 0.2535, 0.6283]], "relaxed_in": "r²SCAN+rVV10", "starting_structure": "a calculated one from the Open Quantum Materials Database"}, "values": {"mean_charges_e": {"Hg": 0.42, "Si": 2.17, "Se": -0.75}, "mean_basin_volumes_Å3": {"Hg": 25.8, "Si": 8.8, "Se": 30.1}}, "ground_state": {"method": "r²SCAN+rVV10", "program": "our DFT code", "energy_above_hull_meV_per_atom": 0, "magnetic_order": "none"}, "run_times": {"this_property": ["Our DFT code, r²SCAN+rVV10 single point with Bader charges (7 atoms, 200 k-points): 30 s on 4 vCPUs (Intel Xeon)."]}}